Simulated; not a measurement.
{"material": "amorphous Si₅₈N₄₂ at 2.717 g/cm³", "nominal_atomic_percent": {"N": 42.0, "Si": 58.0}, "how_its_cells_were_made": "Learned potentials (NEPs) cooled 6 melts of about 100 atoms (starting temperature 3400 to 3700 K) at 6 to 26 K/ps, at the stated density. Of several coolings of each, the amorphous one of lowest energy was annealed by the learned potential PET-MAD. The amorphous ones were 6 from NEP89. VASP, in r²SCAN+rVV10 without spin, then relaxed each glass's atoms at 0 K. Springs hindered gas molecules from forming while it was hot. The density is an input. So fast a quench leaves far more dangling bonds than a real film has, and the composition may really crystallise or unmix.", "cell": "Number 4 of 6. One cell's values scatter about the glass's.", "atoms_in_the_cell": {"N": 42, "Si": 58}, "structure": {"method": "A learned potential's quench, last relaxed in r²SCAN+rVV10 by our DFT code.", "cubic_cell_side_angstrom": 11.066, "positions_angstrom": {"N": [[0.38, 10.75, 10.19], [1.44, 7.72, 1.66], [7.25, 2.31, 2.14], [9.42, 1.45, 3.56], [3.95, 8.42, 10.04], [6.54, 9.15, 10.91], [9.34, 4.14, 3.32], [2.87, 0.23, 5.84], [7.31, 5.59, 2.13], [9.34, 9.39, 10.12], [7.61, 8.1, 8.35], [7.98, 10.8, 7.3], [8.52, 6.77, 4.4], [4.79, 0.11, 10.46], [7.49, 3.04, 4.94], [4.87, 10.1, 4.29], [2.31, 9.51, 3.64], [4.09, 8.3, 6.19], [6.82, 8.72, 5.76], [1.31, 8.75, 6.35], [10.95, 8.2, 3.82], [0.02, 10.82, 4.87], [0.53, 2.7, 4.57], [2.72, 6.55, 4.89], [9.61, 1.84, 6.39], [5.24, 10.59, 7.18], [5.59, 6.44, 4.14], [0.35, 10.88, 2.14], [6.06, 10.88, 2.01], [9.94, 6.42, 1.9], [8.13, 6.86, 10.79], [9.33, 1.19, 9.24], [9.53, 8.88, 6.16], [2.51, 10.11, 0.58], [2.68, 10.67, 8.69], [0.72, 5.33, 3.48], [6.71, 8.28, 2.94], [10.88, 10.78, 7.62], [4.36, 8.7, 1.79], [5.52, 6.63, 0.79], [0.1, 2.7, 1.85], [9.27, 0.73, 0.83]], "Si": [[2.67, 8.94, 1.89], [6.03, 6.71, 2.46], [6.85, 2.72, 8.17], [6.25, 10.83, 0.27], [6.93, 6.54, 7.78], [3.79, 2.05, 2.95], [0.85, 3.93, 9.66], [4.67, 6.83, 7.14], [9.02, 5.18, 7.47], [1.43, 5.41, 5.09], [6.51, 0.68, 7.12], [4.08, 3.25, 4.99], [3.33, 11.0, 4.28], [4.34, 5.69, 5.09], [5.29, 4.4, 8.59], [2.61, 8.24, 5.33], [7.72, 1.6, 0.61], [5.53, 9.49, 2.82], [5.26, 9.47, 5.86], [7.88, 8.42, 10.05], [6.15, 1.91, 5.12], [1.12, 7.8, 7.89], [10.48, 1.4, 4.93], [10.3, 1.18, 2.12], [9.72, 4.54, 9.7], [8.4, 3.15, 6.44], [4.44, 1.83, 10.39], [1.54, 2.59, 7.95], [3.47, 10.09, 10.14], [8.3, 2.78, 3.45], [3.19, 7.17, 8.99], [3.44, 3.26, 0.93], [6.97, 7.57, 4.49], [3.85, 2.49, 8.21], [9.69, 0.0, 10.41], [1.26, 2.58, 0.55], [9.9, 7.56, 5.11], [0.92, 7.28, 11.06], [8.02, 9.12, 6.96], [1.82, 3.19, 5.67], [5.09, 8.18, 0.25], [10.95, 6.19, 6.66], [11.02, 9.8, 6.25], [8.43, 2.63, 9.78], [9.41, 0.66, 7.62], [5.96, 1.32, 2.86], [0.33, 6.89, 2.72], [2.35, 5.55, 10.45], [9.77, 6.33, 0.17], [0.51, 9.84, 3.54], [5.6, 3.82, 10.86], [11.05, 8.93, 9.79], [8.76, 5.72, 2.99], [1.1, 0.35, 8.62], [3.67, 0.31, 7.3], [1.25, 0.15, 0.66], [11.03, 3.76, 3.25], [6.98, 5.71, 0.43]]}}, "density": {"method": "It's an input.", "g_per_cm3": 2.72}, "pressure": {"method": "The static pressure at that density, in r²SCAN+rVV10 by our DFT code.", "known_error": "It was within 1.5 GPa of VASP's in 19 films. It depends on the quench, and isn't a prediction of a deposited film's stress.", "gpa": -1.0}, "thermal_conductivity": {"method": "Calculated by the harmonic theory of Allen and Feldman, in r²SCAN+rVV10 without spin, by our plane-wave PAW DFT code. That relaxed the cell's atoms again at its volume, to 0.003 eV/Å, and found its force constants by perturbation theory, at 500 eV and the k-point (¼, ¼, ¼). They were interpolated to 4×4×4 wavevectors. The long-ranged forces of the Born charges are left out in this cell, where the filled and empty levels at that k-point, which may be a defect's, lie within 0.5 eV, and the levels there are smeared by 0.05 eV. A mode's diffusivity sums its couplings to the others by the heat flux, and we gave that sum's delta function a Gaussian's standard deviation of 1.5 meV, which is four spacings of the lower half of the modes. The modes have Bose–Einstein statistics, and the structure is frozen at every temperature. Anharmonicity, the long free paths of sound waves, any electrons' heat and a film's interfaces are left out.", "known_error": "It failed its check, and can read far too low. For 17 films of silicon nitride, silicon and carbon at room temperature, it gave a median 0.7 of the measured value, and 0.4 to 1.0 for eight in ten. It told them apart no better than one constant does. Hydrogenated silicon came out at a third of the measured value, and a bulk diamond-like carbon at under a tenth. Three carbon films read 0.8 to 1.5 at room temperature, and 0.4 to 0.9 at 100 K.", "cautions": ["Some of these results are doubtful; see the notes after them."], "at_300_k_w_per_m_k": 1.01, "along_x_y_and_z_at_300_k_w_per_m_k": [1.07, 0.908, 1.04], "by_temperature_w_per_m_k": {"100 K": 0.444, "150 K": 0.669, "200 K": 0.826, "250 K": 0.932, "300 K": 1.01, "400 K": 1.1, "500 K": 1.15, "600 K": 1.18}, "notes_on_the_results": {"cautions": ["In this cell, halving or doubling the Gaussian changes the value at 100 K by 17%."]}}, "run_times": ["r²SCAN+rVV10 relaxation, perturbation theory and Allen–Feldman sums in our DFT code (100 atoms): 619 s on 16 vCPUs (AMD EPYC)."]}